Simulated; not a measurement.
{"formula": "Ba2TaNbO6", "space_group": "Fm-3m", "property": "a calculation that gave no result", "of": {"calculation": "magnetocrystalline anisotropy", "settings": {"functional": "r2SCAN", "self-consistent": false}}, "method": {"name": "magnetocrystalline anisotropy, for the crystal as relaxed in r²SCAN", "program": "dft"}, "notes": ["The remaining notes are on the crystal's structure and ground state.", "Without a U, r²SCAN can turn an insulating oxide or halide with moments into a metal.", "r²SCAN can give a metal moments that are too large, or that the real one lacks, and can choose the wrong order."], "caution": "The crystal's structure or ground state is in some doubt; see the notes after the results.", "structure": {"cell": {"a": 8.198}, "sites": [["Ba", "8c", 0.25, 0.25, 0.25], ["Ta", "4a", 0, 0, 0], ["Nb", "4b", 0.5, 0.5, 0.5], ["O", "24e", 0.2474, 0, 0]], "relaxed_in": "r²SCAN", "starting_structure": "a calculated one from the Alexandria database"}, "ground_state": {"method": "r²SCAN", "program": "dft", "energy_above_hull_meV_per_atom": 18, "magnetic_order": "antiferromagnetic", "kind_of_order_is_decided_in_this_method": false}, "notes_on_the_results": {"notes": ["The anisotropy is not settled, since the spins' response to spin–orbit coupling could not be solved.", "The remaining notes are on the crystal's structure and ground state.", "The magnetic order is undecided, since the lowest states are too close to rank with confidence."]}, "run_times": {"this_calculation": ["r²SCAN single point with force-theorem magnetic anisotropy, stopped by an error (20 atoms, 245 k-points, spin-polarised): 61 s on 16 vCPUs (AMD EPYC)."]}}